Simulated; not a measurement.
{"formula": "GaVO3", "space_group": "Pnma", "property": "Bader charges", "method": {"name": "r²SCAN+U (U = 1 eV on V), with Bader's analysis of the density", "program": "our DFT code", "known_error": "In our tests on over 100 crystals, our DFT code's and VASP's mean charges of an element differed by 0.01 e in the median, and by about 0.3 e at most, in perchlorates, where our DFT code's match a calculation with all the electrons."}, "notes": ["A Bader charge is not an oxidation state: in a salt it's usually smaller, and in an alloy it also counts how the atoms share the space.", "Our own script averages the atoms' charges, and gives any maximum of the density on a bond between two like atoms of a non-metal or metalloid to those atoms.", "The remaining notes are on the crystal's structure and ground state.", "In our tests on oxides, the gap in r²SCAN with a U missed measured ones by 0.5 eV on average, and was about as often too wide as too narrow.", "r²SCAN+U can choose the wrong magnetic order, or give one to a crystal that really has none."], "caution": "The crystal's structure or ground state is in some doubt; see the notes after the results.", "values": {"mean_charges_e": {"Ga": 1.94, "V": 1.95, "O": -1.3}, "mean_basin_volumes_Å3": {"Ga": 7.9, "V": 8.0, "O": 11.3}}, "structure": {"cell": {"a": 5.067, "b": 7.767, "c": 5.053}, "sites": [["Ga", "4c", 0.0117, 0.25, 0.4839], ["V", "4a", 0, 0, 0], ["O", "4c", 0.3758, 0.25, 0.3719], ["O", "8d", 0.1701, 0.5742, 0.3421]], "relaxed_in": "r²SCAN+U (U = 1 eV on V)", "starting_structure": "a calculated one from the Alexandria database"}, "ground_state": {"method": "r²SCAN+U", "program": "our DFT code", "energy_above_hull_meV_per_atom": 109, "magnetic_order": "ferromagnetic"}, "notes_on_the_results": {"notes": ["The remaining notes are on the crystal's structure and ground state.", "The crystal lies 109 meV per atom above another structure of this formula, one from our own calculations in space group C2/c."]}, "run_times": {"this_property": ["Our DFT code, r²SCAN+U single point with Bader charges (20 atoms, 192 k-points, spin-polarised): 33 s on 16 vCPUs (AMD EPYC)."]}}